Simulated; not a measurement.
{"material": "amorphous Ta₀.₈Sn₀.₂O₂.₄ on monolayer WSe₂", "family": "amorphous insulators on monolayer channels", "design": {"channel": "WSe2", "host": "Ta", "guest": "Sn", "share": 0.2, "nitrogen": 0}, "what": "one periodic stack of amorphous Ta₀.₈Sn₀.₂O₂.₄ and monolayer WSe₂, with two interfaces", "formula": "Sn7Ta28W12H8O88Se24", "method": "A stack is periodic, with one perfect trigonal prismatic sheet of 12 formula units between the two faces of a film of the insulator. The film was melted and quenched alone by the learned potential PET-MAD, with every mass set to 25 u, and four hydrogens on each face, which extra anions balance (two H₂O in an oxide). Restraints kept it within 21 Å, the anions apart, and each hydrogen on an anion near its face. That potential, with D3's dispersion, laid the sheet on the film and set the stack's height. Then r²SCAN+rVV10 relaxed its atoms for up to about eight steps at Γ, and r²SCAN at one other k-point lined up the sheet and the film's middle by the potentials at their atoms. The insulator's edges are medians over 6 cells of the glass alone, which PET-MAD quenched and r²SCAN relaxed. They are from PBE0 with 1/ε∞ of exact exchange, in one snapshot of PET-MAD's zero-point and 300 K vibrations. The sheet is cut from the 2H crystal, as r²SCAN+rVV10 relaxes that. Its edges are the free sheet's in HSE06, each moved as spin–orbit coupling moves r²SCAN's. The code is our DFT code, but for the crystal, the spin–orbit shifts and the glass's ε∞, which are VASP's.", "check_against_measurements": {"summary": "This method failed its check, against 20 barriers for holes by photoemission on MoS₂ and WS₂ of one or more layers. A change of insulator was 1.31 eV off (root mean square), where 0.5 was allowed and predicting no change gives 1.28. The values were 1.0 eV off, and the worst, one each of TiO₂ and ZnO, 2.5 eV. Three changes of channel on silica were 0.95 eV off, against 0.57. Six conduction edges by internal photoemission were from 0.4 eV too low to 1.4 eV too high. These figures are from before hydrogen was tethered to the anions in the melt. The channel's gap, which the barrier for electrons subtracts, is unchecked, as are the density, the permittivity and the bonds.", "properties": {}}, "caveats": ["The barriers rest on the dipoles of the film's faces, which the potential and the assumed amount of hydrogen set, and the standard errors leave that out. The potential feels no long-range field, and nothing keeps a film unpolarised. So a stack's barriers are for the film's middle, between faces whose own can differ by 2 eV. An insulator that is grown on a sheet may meet it quite differently, and its screening of the sheet's gap isn't included.", "A stack has a gap if r²SCAN gives it over 0.3 eV at its one k-point. The others are averaged in, and the mean is unsound if they are the majority.", "By our own rule, a cell is partly crystallised if its cations' strongest Bragg peak is over half a perfect crystal's. Glassy ones have 0.15 to 0.4 of it, and some lie between.", "The hybrid's gaps of these glasses can miss those of real films by about 2 eV either way. Silica's is 9.9 eV against a measured 8.9 (Afanas'ev and Stesmans, 2000).", "The quick quench leaves defects in some films, such as molecules of water, or silicon with under four anions."], "this_stack": {"electron_barrier_ev": 0.081, "hole_barrier_ev": 3.68, "r2scan_gap_at_one_k_point_ev": 1.35}, "mean_of_all_stacks": {"electron_barrier_ev": 0.454, "hole_barrier_ev": 3.307, "percent_with_a_gap": 93.75}, "partly_crystallised": false, "strongest_bragg_peak_of_the_cations": 0.258, "closest_pair_across_without_hydrogen": {"atoms": "Se–O", "angstrom": 2.97}, "hydrogens_on_no_anion": 0, "oxygens_with_two_or_more_hydrogens": 2, "quench_ps": 14.7, "structure_from_learned_potential": {"lattice_angstrom": [[11.424, 0.0, 0.0], [-5.712, 9.894, 0.0], [0.0, 0.0, 26.175]], "sites_fractional": [["W", 0.1494, 0.6495, 0.0683], ["Se", 0.8166, 0.3158, 0.0043], ["Se", 0.8166, 0.3166, 0.1313], ["W", 0.3158, 0.9829, 0.0679], ["Se", 0.9835, 0.6485, 0.0038], ["Se", 0.9821, 0.6498, 0.1312], ["W", 0.1491, 0.149, 0.0668], ["Se", 0.8159, 0.8162, 0.0036], ["Se", 0.8167, 0.8165, 0.1306], ["W", 0.3167, 0.4831, 0.0675], ["Se", 0.9829, 0.1502, 0.0034], ["Se", 0.9839, 0.1492, 0.1309], ["W", 0.4826, 0.8162, 0.068], ["Se", 0.1502, 0.4835, 0.0046], ["Se", 0.15, 0.4825, 0.1313], ["W", 0.4832, 0.3163, 0.067], ["Se", 0.1501, 0.9823, 0.0034], ["Se", 0.1479, 0.9818, 0.1299], ["W", 0.65, 0.6496, 0.0674], ["Se", 0.3167, 0.3168, 0.0034], ["Se", 0.3155, 0.3151, 0.1298], ["W", 0.8168, 0.9834, 0.0672], ["Se", 0.4835, 0.6504, 0.0043], ["Se", 0.4834, 0.6492, 0.1311], ["W", 0.6499, 0.1499, 0.0678], ["Se", 0.3153, 0.8166, 0.0056], ["Se", 0.3162, 0.8167, 0.1319], ["W", 0.8165, 0.4827, 0.0675], ["Se", 0.4832, 0.149, 0.004], ["Se", 0.4826, 0.1504, 0.1311], ["W", 0.9823, 0.8153, 0.0668], ["Se", 0.6505, 0.4832, 0.0037], ["Se", 0.6489, 0.4822, 0.1306], ["W", 0.9831, 0.316, 0.0678], ["Se", 0.6486, 0.9826, 0.0043], ["Se", 0.6504, 0.9833, 0.1311], ["O", 0.7076, 0.0543, 0.5356], ["Ta", 0.3335, 0.0864, 0.5569], ["O", 0.8889, 0.6179, 0.8015], ["Sn", 0.9771, 0.3823, 0.6124], ["O", 0.5445, 0.835, 0.7973], ["O", 0.8954, 0.5749, 0.4758], ["O", 0.0056, 0.5545, 0.5794], ["O", 0.6239, 0.6249, 0.4595], ["O", 0.8671, 0.8329, 0.8476], ["Ta", 0.6649, 0.2433, 0.3488], ["O", 0.0756, 0.7934, 0.6242], ["Ta", 0.1843, 0.7308, 0.5835], ["O", 0.3923, 0.7714, 0.9063], ["Sn", 0.742, 0.7146, 0.399], ["O", 0.2746, 0.1377, 0.6128], ["Ta", 0.5311, 0.9911, 0.5576], ["O", 0.0874, 0.2889, 0.2619], ["O", 0.3675, 0.5573, 0.8438], ["O", 0.3965, 0.1427, 0.788], ["O", 0.8045, 0.1259, 0.705], ["O", 0.4361, 0.5231, 0.5256], ["O", 0.7152, 0.8578, 0.3699], ["O", 0.5273, 0.425, 0.616], ["Ta", 0.8229, 0.4768, 0.5334], ["Ta", 0.5716, 0.8869, 0.3917], ["O", 0.8067, 0.3326, 0.6577], ["O", 0.232, 0.5017, 0.3166], ["O", 0.5953, 0.0326, 0.6311], ["O", 0.2787, 0.7731, 0.8039], ["O", 0.3921, 0.8738, 0.4139], ["O", 0.1891, 0.1049, 0.3238], ["Ta", 0.7019, 0.825, 0.8258], ["O", 0.0725, 0.4471, 0.6812], ["O", 0.5655, 0.4061, 0.817], ["O", 0.252, 0.6288, 0.6145], ["O", 0.921, 0.8645, 0.4359], ["O", 0.4448, 0.3636, 0.4254], ["O", 0.048, 0.8712, 0.2727], ["Ta", 0.4879, 0.4086, 0.4921], ["Ta", 0.2605, 0.8679, 0.4539], ["O", 0.5643, 0.5726, 0.3471], ["O", 0.7722, 0.3684, 0.396], ["O", 0.0357, 0.1261, 0.7685], ["O", 0.602, 0.8636, 0.4598], ["Ta", 0.2872, 0.6605, 0.8586], ["Ta", 0.965, 0.7775, 0.6793], ["O", 0.9511, 0.2024, 0.6015], ["Sn", 0.5577, 0.7198, 0.5112], ["O", 0.7817, 0.8954, 0.757], ["Ta", 0.6537, 0.1574, 0.6816], ["O", 0.2468, 0.1558, 0.7126], ["O", 0.5381, 0.0384, 0.7374], ["O", 0.4826, 0.3997, 0.7292], ["O", 0.6337, 0.0602, 0.3639], ["O", 0.193, 0.1251, 0.2232], ["O", 0.9539, 0.9526, 0.6707], ["O", 0.1461, 0.1764, 0.4346], ["O", 0.7256, 0.6218, 0.2485], ["O", 0.2921, 0.3106, 0.8117], ["O", 0.1455, 0.9954, 0.8298], ["O", 0.5273, 0.2279, 0.6864], ["O", 0.7729, 0.6923, 0.6711], ["O", 0.0652, 0.7331, 0.8674], ["O", 0.4103, 0.3889, 0.2457], ["O", 0.1633, 0.9537, 0.5154], ["O", 0.0395, 0.852, 0.7461], ["Ta", 0.9029, 0.1619, 0.5292], ["Ta", 0.2198, 0.1419, 0.7817], ["O", 0.8469, 0.3242, 0.5453], ["O", 0.415, 0.9938, 0.5017], ["O", 0.641, 0.3955, 0.5087], ["Ta", 0.0801, 0.335, 0.4447], ["O", 0.3261, 0.9154, 0.5923], ["O", 0.7834, 0.5716, 0.5831], ["Ta", 0.2324, 0.252, 0.2694], ["Ta", 0.5516, 0.2936, 0.7633], ["O", 0.6154, 0.6474, 0.8052], ["Ta", 0.3623, 0.5241, 0.3615], ["Sn", 0.5786, 0.472, 0.2878], ["O", 0.3566, 0.2362, 0.5153], ["O", 0.1092, 0.7312, 0.4164], ["O", 0.7271, 0.3112, 0.7532], ["O", 0.0103, 0.5184, 0.339], ["Ta", 0.9596, 0.5392, 0.8469], ["Ta", 0.4426, 0.4878, 0.792], ["O", 0.2265, 0.0071, 0.4241], ["O", 0.6409, 0.8282, 0.8919], ["O", 0.8981, 0.1832, 0.4567], ["O", 0.4717, 0.8062, 0.552], ["Ta", 0.0157, 0.3608, 0.3145], ["O", 0.5046, 0.6385, 0.647], ["Ta", 0.0628, 0.0038, 0.4687], ["O", 0.8221, 0.0539, 0.8395], ["O", 0.516, 0.1588, 0.5723], ["Ta", 0.6531, 0.6111, 0.6159], ["O", 0.0864, 0.3271, 0.5169], ["O", 0.8284, 0.2662, 0.306], ["Ta", 0.9028, 0.0374, 0.7184], ["O", 0.3328, 0.34, 0.3387], ["Ta", 0.0043, 0.8131, 0.8185], ["O", 0.3712, 0.7552, 0.7017], ["O", 0.9685, 0.0384, 0.5209], ["O", 0.6439, 0.3448, 0.2937], ["O", 0.2039, 0.7384, 0.513], ["O", 0.4831, 0.1843, 0.368], ["O", 0.2717, 0.4672, 0.4231], ["O", 0.2781, 0.3903, 0.6536], ["O", 0.028, 0.4622, 0.4385], ["Sn", 0.316, 0.1905, 0.3877], ["Ta", 0.3298, 0.5673, 0.6685], ["Sn", 0.9192, 0.4391, 0.7227], ["O", 0.9446, 0.6128, 0.7004], ["O", 0.9973, 0.4569, 0.792], ["O", 0.0335, 0.2786, 0.3699], ["Sn", 0.3808, 0.2884, 0.6609], ["O", 0.446, 0.7163, 0.3635], ["Ta", 0.9519, 0.5613, 0.4013], ["O", 0.7978, 0.4238, 0.8818], ["O", 0.8415, 0.6297, 0.3737], ["O", 0.3642, 0.5422, 0.7415], ["O", 0.685, 0.74, 0.5659], ["Ta", 0.4279, 0.8594, 0.7577], ["O", 0.1119, 0.5403, 0.8836], ["H", 0.1387, 0.0089, 0.3131], ["H", 0.0648, 0.9323, 0.2443], ["H", 0.7787, 0.5878, 0.2325], ["H", 0.9515, 0.8108, 0.2745], ["H", 0.8311, 0.0783, 0.8752], ["H", 0.7123, 0.4135, 0.8699], ["H", 0.551, 0.8144, 0.9023], ["H", 0.912, 0.1024, 0.824]]}, "structure_after_r2scan": {"lattice_angstrom": [[11.424, 0.0, 0.0], [-5.712, 9.894, 0.0], [0.0, 0.0, 26.175]], "sites_fractional": [["W", 0.1033, 0.6213, 0.0693], ["Se", 0.7694, 0.287, 0.0058], ["Se", 0.7705, 0.288, 0.1332], ["W", 0.2701, 0.9549, 0.0695], ["Se", 0.9368, 0.6214, 0.0054], ["Se", 0.9364, 0.6212, 0.1331], ["W", 0.1038, 0.1217, 0.0691], ["Se", 0.7708, 0.7882, 0.0055], ["Se", 0.7701, 0.7881, 0.1331], ["W", 0.2706, 0.4557, 0.0684], ["Se", 0.9367, 0.1213, 0.0053], ["Se", 0.9374, 0.1216, 0.1331], ["W", 0.4366, 0.7877, 0.069], ["Se", 0.1028, 0.4551, 0.0051], ["Se", 0.1041, 0.4546, 0.1328], ["W", 0.437, 0.288, 0.069], ["Se", 0.1036, 0.9546, 0.0054], ["Se", 0.1033, 0.9551, 0.1331], ["W", 0.6037, 0.6214, 0.0691], ["Se", 0.2704, 0.2881, 0.0049], ["Se", 0.2706, 0.2901, 0.1319], ["W", 0.7705, 0.9548, 0.0693], ["Se", 0.4378, 0.6221, 0.0049], ["Se", 0.4368, 0.621, 0.1329], ["W", 0.603, 0.1212, 0.0696], ["Se", 0.2693, 0.7882, 0.0058], ["Se", 0.2703, 0.7879, 0.1331], ["W", 0.7703, 0.4544, 0.0692], ["Se", 0.4366, 0.1207, 0.0054], ["Se", 0.4365, 0.1219, 0.1335], ["W", 0.937, 0.7882, 0.0693], ["Se", 0.6039, 0.4547, 0.0052], ["Se", 0.6036, 0.4543, 0.1328], ["W", 0.937, 0.288, 0.0692], ["Se", 0.6038, 0.9552, 0.0057], ["Se", 0.6032, 0.9542, 0.1331], ["O", 0.7246, 0.0626, 0.5398], ["Ta", 0.3545, 0.1009, 0.5547], ["O", 0.9299, 0.6064, 0.788], ["Sn", 0.9786, 0.3962, 0.6134], ["O", 0.5166, 0.8155, 0.8026], ["O", 0.9142, 0.5933, 0.4734], ["O", 0.0122, 0.5693, 0.5777], ["O", 0.6409, 0.6405, 0.457], ["O", 0.864, 0.8154, 0.8316], ["Ta", 0.682, 0.2521, 0.3512], ["O", 0.0855, 0.8122, 0.6188], ["Ta", 0.1937, 0.7446, 0.5818], ["O", 0.4109, 0.7911, 0.9066], ["Sn", 0.7654, 0.7265, 0.3955], ["O", 0.285, 0.1474, 0.6089], ["Ta", 0.5458, 0.9983, 0.5582], ["O", 0.0997, 0.3026, 0.2619], ["O", 0.3924, 0.5629, 0.8469], ["O", 0.3968, 0.1418, 0.7843], ["O", 0.8195, 0.1486, 0.7028], ["O", 0.5034, 0.5505, 0.5374], ["O", 0.7375, 0.8698, 0.3667], ["O", 0.5343, 0.4249, 0.6188], ["Ta", 0.8374, 0.4887, 0.5293], ["Ta", 0.5947, 0.8955, 0.3915], ["O", 0.8107, 0.3451, 0.6574], ["O", 0.2671, 0.4784, 0.3248], ["O", 0.6024, 0.0363, 0.6323], ["O", 0.2807, 0.7946, 0.8026], ["O", 0.4158, 0.8834, 0.4144], ["O", 0.1925, 0.1386, 0.3314], ["Ta", 0.7002, 0.8173, 0.8176], ["O", 0.0799, 0.4674, 0.6804], ["O", 0.5558, 0.4078, 0.8149], ["O", 0.2595, 0.6422, 0.6137], ["O", 0.9369, 0.8757, 0.4356], ["O", 0.4486, 0.3906, 0.4242], ["O", 0.0549, 0.9041, 0.2835], ["Ta", 0.5168, 0.4273, 0.4908], ["Ta", 0.2825, 0.8804, 0.4525], ["O", 0.5995, 0.5847, 0.3499], ["O", 0.7979, 0.3844, 0.395], ["O", 0.0291, 0.113, 0.7673], ["O", 0.6411, 0.8906, 0.4591], ["Ta", 0.3337, 0.6923, 0.853], ["Ta", 0.9619, 0.7821, 0.6713], ["O", 0.9641, 0.22, 0.6042], ["Sn", 0.5987, 0.749, 0.5112], ["O", 0.7592, 0.9086, 0.751], ["Ta", 0.6616, 0.1688, 0.6806], ["O", 0.2422, 0.1535, 0.7091], ["O", 0.5603, 0.0493, 0.739], ["O", 0.4782, 0.3982, 0.7269], ["O", 0.6486, 0.0658, 0.3624], ["O", 0.2297, 0.1506, 0.2315], ["O", 0.9441, 0.9536, 0.6671], ["O", 0.1646, 0.1876, 0.4376], ["O", 0.7461, 0.6259, 0.2535], ["O", 0.2833, 0.3039, 0.808], ["O", 0.149, 0.9817, 0.8229], ["O", 0.5258, 0.2259, 0.6864], ["O", 0.7672, 0.6905, 0.6653], ["O", 0.0443, 0.718, 0.8676], ["O", 0.429, 0.4233, 0.2434], ["O", 0.1843, 0.9675, 0.5142], ["O", 0.0357, 0.8454, 0.738], ["Ta", 0.9218, 0.1705, 0.5316], ["Ta", 0.2172, 0.1359, 0.7782], ["O", 0.8601, 0.336, 0.5451], ["O", 0.4348, 0.0084, 0.5014], ["O", 0.6599, 0.3961, 0.4964], ["Ta", 0.0962, 0.347, 0.447], ["O", 0.3414, 0.9264, 0.5912], ["O", 0.7746, 0.574, 0.5738], ["Ta", 0.2582, 0.2834, 0.2722], ["Ta", 0.5517, 0.2975, 0.7613], ["O", 0.6155, 0.6492, 0.7881], ["Ta", 0.3991, 0.5223, 0.3721], ["Sn", 0.5892, 0.475, 0.2875], ["O", 0.3846, 0.2553, 0.5135], ["O", 0.1347, 0.742, 0.4152], ["O", 0.7307, 0.3257, 0.7513], ["O", 0.043, 0.5301, 0.3394], ["Ta", 0.9872, 0.532, 0.845], ["Ta", 0.4368, 0.4853, 0.791], ["O", 0.2437, 0.0168, 0.423], ["O", 0.6445, 0.8008, 0.8856], ["O", 0.911, 0.1939, 0.4607], ["O", 0.487, 0.8141, 0.5473], ["Ta", 0.0299, 0.3632, 0.3166], ["O", 0.5, 0.638, 0.645], ["Ta", 0.0788, 0.0142, 0.469], ["O", 0.8154, 0.0401, 0.8404], ["O", 0.5352, 0.1708, 0.5725], ["Ta", 0.6459, 0.6144, 0.6104], ["O", 0.1036, 0.3339, 0.5194], ["O", 0.8448, 0.2742, 0.3082], ["Ta", 0.9005, 0.0441, 0.7151], ["O", 0.3973, 0.3507, 0.3336], ["Ta", 0.011, 0.801, 0.8114], ["O", 0.3743, 0.7624, 0.7022], ["O", 0.9846, 0.0452, 0.5225], ["O", 0.6465, 0.3399, 0.2968], ["O", 0.2202, 0.7523, 0.5118], ["O", 0.5074, 0.1948, 0.3806], ["O", 0.2862, 0.4767, 0.4304], ["O", 0.2755, 0.3938, 0.6522], ["O", 0.043, 0.4737, 0.4425], ["Sn", 0.3373, 0.2008, 0.3885], ["Ta", 0.326, 0.5701, 0.6686], ["Sn", 0.9258, 0.4593, 0.725], ["O", 0.9431, 0.6148, 0.6873], ["O", 0.0021, 0.432, 0.7893], ["O", 0.0441, 0.2834, 0.374], ["Sn", 0.3797, 0.2928, 0.6598], ["O", 0.4676, 0.7107, 0.3734], ["Ta", 0.9762, 0.5732, 0.4001], ["O", 0.8376, 0.4116, 0.8837], ["O", 0.8731, 0.648, 0.3727], ["O", 0.3529, 0.54, 0.7416], ["O", 0.7144, 0.7766, 0.5697], ["Ta", 0.4296, 0.8719, 0.7566], ["O", 0.1538, 0.564, 0.8729], ["H", 0.1313, 0.0432, 0.3208], ["H", 0.0902, 0.9561, 0.2523], ["H", 0.794, 0.5937, 0.2327], ["H", 0.9608, 0.8387, 0.2775], ["H", 0.8242, 0.0606, 0.8766], ["H", 0.7514, 0.4045, 0.8907], ["H", 0.5708, 0.8055, 0.9031], ["H", 0.9019, 0.099, 0.8237]]}, "definitions": "The barrier for holes is the channel's valence edge less the insulator's, and that for electrons is the insulator's conduction edge less the channel's. By our own rule, the glass's valence edge passes over one filled level for every 20 anions, which in oxides usually puts it 0.2 to 0.7 eV under the highest, and with nitrogen can put it further. Its conduction edge passes over up to as many empty levels that are spread over fewer than ten atoms.", "run_times": ["r²SCAN and HSE06 on the channel in our DFT code, 2 runs (3 to 12 atoms): 24 to 45 s each on 16 vCPUs (AMD EPYC, Intel Xeon).", "melt, quench and vibrations of the glass with PET-MAD, 6 runs (102 atoms): 1,442 to 3,278 s each on 4 vCPUs (AMD EPYC, Intel Xeon).", "r²SCAN relaxation of the glass in our DFT code, 6 runs (102 atoms): 139 to 567 s each on 16 vCPUs (AMD EPYC).", "levels of the glass in our DFT code, once with HSE06 and twice with dielectric-dependent PBE0, 6 runs (102 atoms): 255 to 603 s each on 16 vCPUs (AMD EPYC).", "melt and quench of the film with PET-MAD, 16 runs (131 atoms): 1,231 to 3,398 s each on 4 vCPUs (AMD EPYC, Intel Xeon).", "relaxation of the sheet on the film with PET-MAD and D3, 16 runs (167 atoms): 422 to 732 s each on 4 vCPUs (AMD EPYC).", "r²SCAN+rVV10 relaxation of the stack in our DFT code, 16 runs (167 atoms): 86 to 180 s each on 16 vCPUs (AMD EPYC, Intel Xeon)."]}